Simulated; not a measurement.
{"formula": "Ba2LaF6", "space_group": "Immm", "property": "band gap and magnetic moments under pressure", "method": {"name": "r²SCAN, from cells of slightly less and more volume with the shape and atoms relaxed, at 0 K", "program": "dft", "known_error": "In our tests of r²SCAN on nine mostly stiff crystals without moments, the gap's dE/d ln V was on average 1.0 eV from the measured one and its dE/dP 7 meV per GPa, though a soft crystal's error per GPa can be many times that, and those tests say nothing of a magnet's slopes."}, "notes": ["The remaining notes are on the crystal's structure and ground state.", "r²SCAN can choose the wrong magnetic order, or give one to a crystal that really has none."], "caution": "The crystal's structure or ground state is in some doubt; see the notes after the results.", "values": {"gap_slope_with_pressure_meV_per_GPa": -17.1, "gap_slope_with_log_volume_eV": 1.17, "least_direct_gap_slope_with_log_volume_eV": -1.15, "log_moment_slope_with_log_volume": 0.0, "hydrostatic_bulk_modulus_GPa": 68.3}, "structure": {"cell": {"a": 4.219, "b": 6.286, "c": 12.731}, "sites": [["Ba", "4i", 0, 0, 0.3445], ["La", "2a", 0, 0, 0], ["F", "4h", 0, 0.2972, 0.5], ["F", "8l", 0, 0.219, 0.1639]], "relaxed_in": "r²SCAN", "starting_structure": "a calculated one from the Alexandria database"}, "ground_state": {"method": "r²SCAN", "program": "dft", "energy_above_hull_meV_per_atom": 73, "band_gap_eV": 0.28, "magnetic_order": "ferromagnetic", "kind_of_order_is_decided_in_this_method": false}, "notes_on_the_results": {"notes": ["With 1% less and more volume (steps of 0.01 in ln V), and the shape and atoms relaxed, in the same magnetic order, the pressure changes by +0.70 and −0.67 GPa, which is a bulk modulus of 68.3 GPa. Each 1% of volume changes a by 0.35%, b by 0.30% and c by 0.35%.", "The r²SCAN gap changes by −12 meV when squeezed and by +12 meV when stretched, so dE/d ln V is 1.17 eV and dE/dP is −17.1 meV per GPa.", "The least direct gap changes by +12 meV when squeezed and by −11 meV when stretched, so its dE/d ln V is −1.15 eV and its dE/dP is 16.8 meV per GPa.", "The integral of the spin density's size, which is 0.11 μB per atom, changes by 0.00% when squeezed and by 0.00% when stretched, so d ln m/d ln V is 0.00. The net moment doesn't change.", "The remaining notes are on the crystal's structure and ground state.", "The magnetic order is undecided, since a rougher run with opposed spins, which are slight within the atomic spheres, ended near or below parallel spins and wasn't followed up.", "In r²SCAN, a gap as narrow as this crystal's is often half the real one, or less."]}, "run_times": {"this_property": ["r²SCAN relaxation in a fixed cell, 6 runs (9 atoms, 243 k-points, spin-polarised): from 9 s (1 step) to 22 s (5 steps) on 16 vCPUs (AMD EPYC), summing to 92 s.", "r²SCAN single point with band energies, 3 runs (9 atoms, 243 k-points, bands at 142 k-points, spin-polarised): 14 to 15 s each on 16 vCPUs (AMD EPYC), summing to 44 s.", "Together these used 36 vCPU-minutes."]}}